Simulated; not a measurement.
{"formula": "MgCoSnO4", "space_group": "Imma", "property": "altermagnetism and spin splitting", "method": {"name": "r²SCAN+U (U = 2.3 eV on Co)", "program": "dft", "known_error": "Its classing of a given order agreed with a second analysis for all 137 antiferromagnets in our tests, so it is as sure as the calculated order and structure."}, "notes": ["These values belong to the calculated collinear order, which may well not be the real one, and another order would have others.", "The values leave out spin–orbit coupling.", "The remaining notes are on the crystal's structure and ground state.", "In our tests on oxides, the gap in r²SCAN with a U missed measured ones by 0.5 eV on average, and was about as often too wide as too narrow.", "r²SCAN+U can choose the wrong magnetic order, or give one to a crystal that really has none."], "structure": {"cell": {"a": 6.03, "b": 6.221, "c": 8.714}, "sites": [["Mg", "4e", 0, 0.25, 0.6369], ["Co", "4c", 0.25, 0.25, 0.25], ["Sn", "4a", 0, 0, 0], ["O", "8h", 0, 0.0151, 0.2335], ["O", "8i", 0.2327, 0.25, 0.0007]], "relaxed_in": "r²SCAN+U (U = 2.3 eV on Co)", "starting_structure": "a calculated one from the Alexandria database"}, "values": {"is_altermagnet": false, "largest_spin_moment_within_a_sphere_μB": 2.61, "best_other_order_less_best_altermagnet_meV_per_magnetic_atom": -3.1}, "ground_state": {"method": "r²SCAN+U", "program": "dft", "energy_above_hull_meV_per_atom": 6, "magnetic_order": "antiferromagnetic"}, "notes_on_the_results": {"notes": ["In the calculated order, spins are opposed in all of the Co–Co pairs at 3.01 Å. The real crystal's pattern can be another.", "It isn't an altermagnet, since a translation takes one spin's atoms to the other's, which makes the two spins' bands the same at every k-point. Of the orders that were searched, the best altermagnet lies 3.1 meV per Co higher. That compares the best order of each sort on the structure and k-points of the search's rougher runs, and so leaves out what each gains by relaxing."]}}